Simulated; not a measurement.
{"formula": "Ba3CdTa2O9", "space_group": "P-3m1", "property": "point defect", "of": {"defect": "W on Ta's site"}, "method": {"name": "HSE06 supercell at one k-point, with the atoms held where r²SCAN left them after a search in PBEsol, and corrected for its size", "program": "VASP 6.6.1, with our DFT code for the band gap and the permittivities, and pydefect 0.10.1 for the correction"}, "notes": ["Charges from +1 to −3 were calculated, in a supercell of 90 atoms whose images lie 10.2 Å apart. There, at one mean-value k-point, away from Γ, VASP relaxed 21 defect structures with PBEsol, and then, with r²SCAN, the best at each charge that the defect held. A relaxation stops, often at its first step in the second functional, once it is predicted to gain under 4 meV more in the first or 8 meV in the second, and that gain is counted. One that runs out of steps may have up to 50 meV left. The size correction (after Kumagai and Oba) uses a static permittivity of 32 to 52 by axis.", "Where W has a partly filled d or f shell, its levels are less sure, since its structures and spins come from semilocal functionals, and a hybrid too can misplace such a shell.", "Each charge's spin was chosen at a k-point that splits degenerate levels, and in PBEsol unless another came close there, so a higher one may be the true one. Only the nearest neighbours are listed, so longer bonds may be left out.", "In such a compound of Ta, HSE06's gap may be too wide as well as too narrow, and the levels' depths err with it.", "The remaining notes are on the crystal's structure and ground state.", "In a wide-gap oxide of Ti, V, Nb, Ta, Mo or W, the gap in r²SCAN is typically 0 to 15% below the measured edge of absorption, by our tests.", "With spin–orbit coupling a gap in r²SCAN is usually too narrow, so it needn't be nearer the real one than the gap without."], "structure": {"cell": {"a": 5.885, "c": 7.273}, "sites": [["Ba", "1a", 0, 0, 0], ["Ba", "2d", "1/3", "2/3", 0.3369], ["Cd", "1b", 0, 0, 0.5], ["Ta", "2d", "1/3", "2/3", 0.832], ["O", "3e", 0.5, 0, 0], ["O", "6i", 0.1767, 0.8233, 0.6864]], "relaxed_in": "r²SCAN", "starting_structure": "a calculated one from the Materials Project"}, "values": {"host_band_gap_eV": 5.09, "stable_charges": [1, 0, -1, -2], "transition_levels": [{"charges": "+1/0", "above_valence_band_eV": 3.74, "below_conduction_band_eV": 1.35}, {"charges": "0/-1", "above_valence_band_eV": 4.2, "below_conduction_band_eV": 0.89}, {"charges": "-1/-2", "above_valence_band_eV": 4.59, "below_conduction_band_eV": 0.51}]}, "ground_state": {"method": "r²SCAN", "program": "our DFT code", "energy_above_hull_meV_per_atom": 0, "magnetic_order": "none"}, "notes_on_the_results": {"notes": ["VASP then ran HSE06 on five of the defect's structures and on the perfect cell, with the atoms held. Those are the states that were stable in r²SCAN or might become so, with any other spin that lay lowest in PBEsol but that neither of the two could hold, and the hybrid hasn't tested any other charge. The valence-band top is the perfect cell's highest level, moved by r²SCAN's step from its k-point to the true top, and the gap of 5.1 eV is HSE06's by our DFT code. These values leave out spin–orbit coupling, which narrows the ground state's gap by 0.14 eV.", "As the Fermi level rises through the gap, the defect's charge goes from +1 to 0, then −1, then −2. (+1/0) lies 3.74 eV above the valence-band top and 1.35 eV below the conduction-band bottom. (0/−1) lies 4.20 eV above the valence-band top and 0.89 eV below the conduction-band bottom. (−1/−2) lies 4.59 eV above the valence-band top and 0.51 eV below the conduction-band bottom.", "Counting from the valence-band top, the study from r²SCAN's energies, in the same gap, has (+1/0) at 3.91 eV; (0/−1) at 4.29 eV; (−1/−2) at 4.55 eV.", "At a charge of +1, it has 6 O at 1.87 to 2.02 Å, where Ta had 6 O at 1.92 to 2.09 Å. At a charge of 0, with one unpaired electron and 82% of the atoms' spin on one W, it has 6 O at 1.87 to 2.10 Å, where Ta had 6 O at 1.92 to 2.09 Å. At a charge of −1, with two unpaired electrons and 85% of the atoms' spin on one W, it has 6 O at 1.94 to 2.12 Å, where Ta had 6 O at 1.92 to 2.09 Å. At a charge of −2, with three unpaired electrons and 79% of the atoms' spin on one W, it has 6 O at 2.01 to 2.12 Å, where Ta had 6 O at 1.92 to 2.09 Å.", "In HSE06 some of the charge is in a band at a charge of −3, so that state is left out.", "These further numbers aren't settled. A state at a charge of −3 isn't counted, since some of the charge is in a band. If it is counted, then by HSE06's own states, at +1, 0, −1, −2 and −3, (−2/−3) lies 0.06 eV below the conduction-band bottom. The energy of so spread an electron depends on the cell. At its one k-point, the perfect crystal's lowest empty level lies 0.10 eV above the conduction-band bottom, and the electron gains up to 0.10 eV by exchange with itself."], "on_the_method": {"known_error": "Twenty donors' levels were 0.13 eV from measured ones on average, but the eight deeper than 0.1 eV were 0.3 off and the worst 1.2."}}, "run_times": {"this_property": ["Our DFT code, r²SCAN single point (15 atoms, 4×4×4 k-mesh): 4 s on 4 vCPUs (AMD EPYC 9R45).", "Our DFT code, HSE06 single point with band energies (15 atoms, 36 k-points, bands at 3 k-points): 76 s on 16 vCPUs (Intel Xeon).", "Our DFT code, r²SCAN single point with band energies (15 atoms, 100 k-points, bands at 4 k-points): 16 s on 4 vCPUs (Intel Xeon).", "Our DFT code, r²SCAN DFPT Γ-point phonons, permittivity and Born charges with their ground state (15 atoms, 4×4×4 k-mesh, further k-points of its own for the field's response): 34 s on 16 vCPUs (AMD EPYC).", "pydefect, finite-size charge corrections, 28 runs: 1 to 3 s each on 4 vCPUs, summing to 62 s.", "Its runs, timed or not, include those on the perfect crystal, and the semilocal search for the defect's structures."]}}